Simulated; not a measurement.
{"series": "Selective deposition: a molecule's loss from a layer of Hacac [acetylacetone (enol)] on amorphous Si₃N₄ with 4.3 NH₂ and 4.3 NH per nm², by each co-reactant", "what_changes": "the co-reactant", "about": "These values are gathered from the members' own records, and the series may have further members that aren't given here. A pair of members is compared in the methods that have both. The methods disagree on it if two put it in opposite orders, each by more than any stated margin, and it's otherwise too close to tell if one is within that margin. Signs are counted likewise. A percentage is null where the mean size is within the margin. Agreement between methods doesn't show that they're right.", "quantities": [{"quantity": "the energy of the fastest reaction's top, from the reactants, in eV", "methods_and_checks": ["Each member is the first loss from one small, full layer, of a molecule from its better-held half (or of the nearest pairs, for a disulfide). A molecule's going back as it came is left out of the losses by heat. Which sorts were searched depends on what lies near those molecules, such as a proton of the face's, so a difference between members may be their packings' doing. A lower path, or another reaction altogether, may exist. Plane-wave PAW DFT on slabs in the DFT code. Learned potentials proposed the structures, r²SCAN+rVV10 converged them, and any other method is a single point on those. Energies have no zero-point terms. The fastest of the searched reactions is taken for each member, by transition-state theory at 250 °C and 10 Pa, so its sort can change along the series. No rate can exceed the gas's collisions with a site. A star marks what is bound to the surface, and an amorphous face is one small patch, whose sites may not be typical. A product can fall back until its by-product leaves, or until a further step uses it up, which is assumed to take a second. An H atom that splits off an arriving molecule on a metal is assumed not to return. This method's transition states missed our check against measurements: r²SCAN+rVV10 put 18 of 19, mostly of small molecules on silicon and metals, lower against the gas than experiments do, and was off by 0.38 eV on average (76% of their mean size, or 3.7 decades in a rate at 250 °C), and rev-vdW-DF2 by 0.30 eV (59%). A second check judged r²SCAN+rVV10's mean errors by pass marks that we fixed beforehand. Its measurements are mostly of small molecules, and its desorptions mostly of weakly bound ones, near 200 K. The 55 free-energy barriers to desorption from metals were 22% off, mostly too high, which passes, but is no better than guessing one value for all (rev-vdW-DF2 was 30% off, mostly too low, and misses). Without Au and Ag r²SCAN+rVV10's error is 32%, which would miss. The 31 on bare oxides and graphite were 18% off, which passes (rev-vdW-DF2 was 29% off, and misses). The 20 prefactors of desorption were 1.5 decades off, mostly too high, which only just passes, but is no better than guessing one value for all. The 16 free-energy barriers to a first reaction on metals were 26% off, mostly too low, which misses (rev-vdW-DF2 was 26% off, mostly too low, and misses). The 14 free-energy barriers to a layer's decomposition on metals were 51% off, mostly too high, which misses, and is no better than guessing one value for all (rev-vdW-DF2 was 50% off, and misses). The worst was four times too high, in a perfect layer that left its fragments no free site, and 3 more layers gave no value. The 10 chances that a precursor reacts at a collision were 4.2 decades off, too high in 8, which misses, and is no better than guessing one value for all (rev-vdW-DF2 was 4.0 decades off, too high in 8, and misses). About half of those references are our estimates from the dose that saturates a face, whereas the calculation is for its best site. The 12 chances that H₂ or CH₄ reacts at a collision with a metal were 1.6 decades off, too high in 12, which passes (rev-vdW-DF2 was 1.0 decades off, too high in 10, and passes). The 43 full layers' densities were 27% off, which misses. On metals the outcome was right for 42 of 43 molecules that react on heating, and 18 of 27 that leave whole, which misses. Another 5 of its slowest cases hadn't ended. No rate was checked for a precursor of Mo, Ru or Hf, on a native oxide, or for any precursor on a layer. These are calculated steps on ideal slabs, and no forecast of whether or where a film grows, even where the methods agree. A rule that we built on such steps called 22 of 50 published cases of selective deposition rightly (44%), where always saying “no selectivity” gets 25."], "members": [{"member": "H₂ [hydrogen]", "note": "C₅H₇O₂* + H₂ → Hacac + H*. A stretch of its way has no located saddle, and a higher one may lie there. The layer is crowded, in that its weakest molecule gains 0.3 eV less than a lone one in r²SCAN+rVV10. Any one molecule's loss can relieve that, so a fast loss may only thin the layer.", "r²SCAN+rVV10": 1.95, "rev-vdW-DF2": 1.89, "optB88-vdW": 1.98, "HSE06-D3(BJ)": 1.97, "ωB97M-V": 2.22}, {"member": "H₂O [water]", "note": "C₅H₇O₂* + H₂O → Hacac + OH*. A stretch of its way has no located saddle, and a higher one may lie there. The layer is crowded, in that its weakest molecule gains 0.3 eV less than a lone one in r²SCAN+rVV10. Any one molecule's loss can relieve that, so a fast loss may only thin the layer.", "r²SCAN+rVV10": 0.5, "rev-vdW-DF2": 0.55, "optB88-vdW": 0.58, "HSE06-D3(BJ)": 0.65, "ωB97M-V": 0.76}], "agreement": {"margin": 0.03, "all methods": {"on_each_member's_sign": {"agree": 2, "disagree": 0}, "on_each_pair's_order": {"agree": 1, "disagree": 0}}, "rev-vdW-DF2 against r²SCAN+rVV10": {"on_each_member's_sign": {"agree": 2, "disagree": 0}, "on_each_pair's_order": {"agree": 1, "disagree": 0}, "mean_difference": -0.005, "mean_absolute_difference_as_percent_of_the_mean_size": 4.5, "mean_absolute_difference_in_changes_between_members_as_percent_of_their_mean_size": 7.6}, "optB88-vdW against r²SCAN+rVV10": {"on_each_member's_sign": {"agree": 2, "disagree": 0}, "on_each_pair's_order": {"agree": 1, "disagree": 0}, "mean_difference": 0.055, "mean_absolute_difference_as_percent_of_the_mean_size": 4.5, "mean_absolute_difference_in_changes_between_members_as_percent_of_their_mean_size": 3.4}, "HSE06-D3(BJ) against r²SCAN+rVV10": {"on_each_member's_sign": {"agree": 2, "disagree": 0}, "on_each_pair's_order": {"agree": 1, "disagree": 0}, "mean_difference": 0.085, "mean_absolute_difference_as_percent_of_the_mean_size": 6.9, "mean_absolute_difference_in_changes_between_members_as_percent_of_their_mean_size": 9.0}, "ωB97M-V against r²SCAN+rVV10": {"on_each_member's_sign": {"agree": 2, "disagree": 0}, "on_each_pair's_order": {"agree": 1, "disagree": 0}, "mean_difference": 0.265, "mean_absolute_difference_as_percent_of_the_mean_size": 21.6, "mean_absolute_difference_in_changes_between_members_as_percent_of_their_mean_size": 0.7}}}, {"quantity": "the fastest reaction's barrier from the bound molecule, in eV", "methods_and_checks": ["Each member is the first loss from one small, full layer, of a molecule from its better-held half (or of the nearest pairs, for a disulfide). A molecule's going back as it came is left out of the losses by heat. Which sorts were searched depends on what lies near those molecules, such as a proton of the face's, so a difference between members may be their packings' doing. A lower path, or another reaction altogether, may exist. Plane-wave PAW DFT on slabs in the DFT code. Learned potentials proposed the structures, r²SCAN+rVV10 converged them, and any other method is a single point on those. Energies have no zero-point terms. The fastest of the searched reactions is taken for each member, by transition-state theory at 250 °C and 10 Pa, so its sort can change along the series. No rate can exceed the gas's collisions with a site. A star marks what is bound to the surface, and an amorphous face is one small patch, whose sites may not be typical. A product can fall back until its by-product leaves, or until a further step uses it up, which is assumed to take a second. An H atom that splits off an arriving molecule on a metal is assumed not to return. This method's transition states missed our check against measurements: r²SCAN+rVV10 put 18 of 19, mostly of small molecules on silicon and metals, lower against the gas than experiments do, and was off by 0.38 eV on average (76% of their mean size, or 3.7 decades in a rate at 250 °C), and rev-vdW-DF2 by 0.30 eV (59%). A second check judged r²SCAN+rVV10's mean errors by pass marks that we fixed beforehand. Its measurements are mostly of small molecules, and its desorptions mostly of weakly bound ones, near 200 K. The 55 free-energy barriers to desorption from metals were 22% off, mostly too high, which passes, but is no better than guessing one value for all (rev-vdW-DF2 was 30% off, mostly too low, and misses). Without Au and Ag r²SCAN+rVV10's error is 32%, which would miss. The 31 on bare oxides and graphite were 18% off, which passes (rev-vdW-DF2 was 29% off, and misses). The 20 prefactors of desorption were 1.5 decades off, mostly too high, which only just passes, but is no better than guessing one value for all. The 16 free-energy barriers to a first reaction on metals were 26% off, mostly too low, which misses (rev-vdW-DF2 was 26% off, mostly too low, and misses). The 14 free-energy barriers to a layer's decomposition on metals were 51% off, mostly too high, which misses, and is no better than guessing one value for all (rev-vdW-DF2 was 50% off, and misses). The worst was four times too high, in a perfect layer that left its fragments no free site, and 3 more layers gave no value. The 10 chances that a precursor reacts at a collision were 4.2 decades off, too high in 8, which misses, and is no better than guessing one value for all (rev-vdW-DF2 was 4.0 decades off, too high in 8, and misses). About half of those references are our estimates from the dose that saturates a face, whereas the calculation is for its best site. The 12 chances that H₂ or CH₄ reacts at a collision with a metal were 1.6 decades off, too high in 12, which passes (rev-vdW-DF2 was 1.0 decades off, too high in 10, and passes). The 43 full layers' densities were 27% off, which misses. On metals the outcome was right for 42 of 43 molecules that react on heating, and 18 of 27 that leave whole, which misses. Another 5 of its slowest cases hadn't ended. No rate was checked for a precursor of Mo, Ru or Hf, on a native oxide, or for any precursor on a layer. These are calculated steps on ideal slabs, and no forecast of whether or where a film grows, even where the methods agree. A rule that we built on such steps called 22 of 50 published cases of selective deposition rightly (44%), where always saying “no selectivity” gets 25."], "members": [{"member": "H₂ [hydrogen]", "note": "C₅H₇O₂* + H₂ → Hacac + H*. A stretch of its way has no located saddle, and a higher one may lie there. The layer is crowded, in that its weakest molecule gains 0.3 eV less than a lone one in r²SCAN+rVV10. Any one molecule's loss can relieve that, so a fast loss may only thin the layer.", "r²SCAN+rVV10": 2.02, "rev-vdW-DF2": 1.98, "optB88-vdW": 2.09, "HSE06-D3(BJ)": 2.06, "ωB97M-V": 2.31}, {"member": "H₂O [water]", "note": "C₅H₇O₂* + H₂O → Hacac + OH*. A stretch of its way has no located saddle, and a higher one may lie there. The layer is crowded, in that its weakest molecule gains 0.3 eV less than a lone one in r²SCAN+rVV10. Any one molecule's loss can relieve that, so a fast loss may only thin the layer.", "r²SCAN+rVV10": 0.9, "rev-vdW-DF2": 0.9, "optB88-vdW": 0.95, "HSE06-D3(BJ)": 1.01, "ωB97M-V": 1.09}], "agreement": {"margin": 0.03, "all methods": {"on_each_member's_sign": {"agree": 2, "disagree": 0}, "on_each_pair's_order": {"agree": 1, "disagree": 0}}, "rev-vdW-DF2 against r²SCAN+rVV10": {"on_each_member's_sign": {"agree": 2, "disagree": 0}, "on_each_pair's_order": {"agree": 1, "disagree": 0}, "mean_difference": -0.02, "mean_absolute_difference_as_percent_of_the_mean_size": 1.4, "mean_absolute_difference_in_changes_between_members_as_percent_of_their_mean_size": 3.6}, "optB88-vdW against r²SCAN+rVV10": {"on_each_member's_sign": {"agree": 2, "disagree": 0}, "on_each_pair's_order": {"agree": 1, "disagree": 0}, "mean_difference": 0.06, "mean_absolute_difference_as_percent_of_the_mean_size": 4.1, "mean_absolute_difference_in_changes_between_members_as_percent_of_their_mean_size": 1.8}, "HSE06-D3(BJ) against r²SCAN+rVV10": {"on_each_member's_sign": {"agree": 2, "disagree": 0}, "on_each_pair's_order": {"agree": 1, "disagree": 0}, "mean_difference": 0.075, "mean_absolute_difference_as_percent_of_the_mean_size": 5.1, "mean_absolute_difference_in_changes_between_members_as_percent_of_their_mean_size": 6.2}, "ωB97M-V against r²SCAN+rVV10": {"on_each_member's_sign": {"agree": 2, "disagree": 0}, "on_each_pair's_order": {"agree": 1, "disagree": 0}, "mean_difference": 0.24, "mean_absolute_difference_as_percent_of_the_mean_size": 16.4, "mean_absolute_difference_in_changes_between_members_as_percent_of_their_mean_size": 8.9}}}, {"quantity": "the fastest reaction's effective free-energy barrier G at 250 °C and 10 Pa, in eV, such that its rate for a site is (kT/h) exp(−G/kT)", "methods_and_checks": ["Each member is the first loss from one small, full layer, of a molecule from its better-held half (or of the nearest pairs, for a disulfide). A molecule's going back as it came is left out of the losses by heat. Which sorts were searched depends on what lies near those molecules, such as a proton of the face's, so a difference between members may be their packings' doing. A lower path, or another reaction altogether, may exist. Plane-wave PAW DFT on slabs in the DFT code. Learned potentials proposed the structures, r²SCAN+rVV10 converged them, and any other method is a single point on those. Energies have no zero-point terms. The fastest of the searched reactions is taken for each member, by transition-state theory at 250 °C and 10 Pa, so its sort can change along the series. No rate can exceed the gas's collisions with a site. A star marks what is bound to the surface, and an amorphous face is one small patch, whose sites may not be typical. A product can fall back until its by-product leaves, or until a further step uses it up, which is assumed to take a second. An H atom that splits off an arriving molecule on a metal is assumed not to return. This method's transition states missed our check against measurements: r²SCAN+rVV10 put 18 of 19, mostly of small molecules on silicon and metals, lower against the gas than experiments do, and was off by 0.38 eV on average (76% of their mean size, or 3.7 decades in a rate at 250 °C), and rev-vdW-DF2 by 0.30 eV (59%). A second check judged r²SCAN+rVV10's mean errors by pass marks that we fixed beforehand. Its measurements are mostly of small molecules, and its desorptions mostly of weakly bound ones, near 200 K. The 55 free-energy barriers to desorption from metals were 22% off, mostly too high, which passes, but is no better than guessing one value for all (rev-vdW-DF2 was 30% off, mostly too low, and misses). Without Au and Ag r²SCAN+rVV10's error is 32%, which would miss. The 31 on bare oxides and graphite were 18% off, which passes (rev-vdW-DF2 was 29% off, and misses). The 20 prefactors of desorption were 1.5 decades off, mostly too high, which only just passes, but is no better than guessing one value for all. The 16 free-energy barriers to a first reaction on metals were 26% off, mostly too low, which misses (rev-vdW-DF2 was 26% off, mostly too low, and misses). The 14 free-energy barriers to a layer's decomposition on metals were 51% off, mostly too high, which misses, and is no better than guessing one value for all (rev-vdW-DF2 was 50% off, and misses). The worst was four times too high, in a perfect layer that left its fragments no free site, and 3 more layers gave no value. The 10 chances that a precursor reacts at a collision were 4.2 decades off, too high in 8, which misses, and is no better than guessing one value for all (rev-vdW-DF2 was 4.0 decades off, too high in 8, and misses). About half of those references are our estimates from the dose that saturates a face, whereas the calculation is for its best site. The 12 chances that H₂ or CH₄ reacts at a collision with a metal were 1.6 decades off, too high in 12, which passes (rev-vdW-DF2 was 1.0 decades off, too high in 10, and passes). The 43 full layers' densities were 27% off, which misses. On metals the outcome was right for 42 of 43 molecules that react on heating, and 18 of 27 that leave whole, which misses. Another 5 of its slowest cases hadn't ended. No rate was checked for a precursor of Mo, Ru or Hf, on a native oxide, or for any precursor on a layer. These are calculated steps on ideal slabs, and no forecast of whether or where a film grows, even where the methods agree. A rule that we built on such steps called 22 of 50 published cases of selective deposition rightly (44%), where always saying “no selectivity” gets 25."], "members": [{"member": "H₂ [hydrogen]", "note": "C₅H₇O₂* + H₂ → Hacac + H*. A stretch of its way has no located saddle, and a higher one may lie there. In r²SCAN+rVV10 that rate is 10^-16.5 s⁻¹. The layer is crowded, in that its weakest molecule gains 0.3 eV less than a lone one in r²SCAN+rVV10. Any one molecule's loss can relieve that, so a fast loss may only thin the layer.", "r²SCAN+rVV10": 3.07, "rev-vdW-DF2": 3.01, "optB88-vdW": 3.1, "HSE06-D3(BJ)": 3.09, "ωB97M-V": 3.34}, {"member": "H₂O [water]", "note": "C₅H₇O₂* + H₂O → Hacac + OH*. A stretch of its way has no located saddle, and a higher one may lie there. In r²SCAN+rVV10 that rate is 10^-4.7 s⁻¹. The layer is crowded, in that its weakest molecule gains 0.3 eV less than a lone one in r²SCAN+rVV10. Any one molecule's loss can relieve that, so a fast loss may only thin the layer.", "r²SCAN+rVV10": 1.84, "rev-vdW-DF2": 1.89, "optB88-vdW": 1.92, "HSE06-D3(BJ)": 1.99, "ωB97M-V": 2.1}], "agreement": {"margin": 0.05, "all methods": {"on_each_member's_sign": {"agree": 2, "disagree": 0}, "on_each_pair's_order": {"agree": 1, "disagree": 0}}, "rev-vdW-DF2 against r²SCAN+rVV10": {"on_each_member's_sign": {"agree": 2, "disagree": 0}, "on_each_pair's_order": {"agree": 1, "disagree": 0}, "mean_difference": -0.005, "mean_absolute_difference_as_percent_of_the_mean_size": 2.2, "mean_absolute_difference_in_changes_between_members_as_percent_of_their_mean_size": 8.9}, "optB88-vdW against r²SCAN+rVV10": {"on_each_member's_sign": {"agree": 2, "disagree": 0}, "on_each_pair's_order": {"agree": 1, "disagree": 0}, "mean_difference": 0.055, "mean_absolute_difference_as_percent_of_the_mean_size": 2.2, "mean_absolute_difference_in_changes_between_members_as_percent_of_their_mean_size": 4.1}, "HSE06-D3(BJ) against r²SCAN+rVV10": {"on_each_member's_sign": {"agree": 2, "disagree": 0}, "on_each_pair's_order": {"agree": 1, "disagree": 0}, "mean_difference": 0.085, "mean_absolute_difference_as_percent_of_the_mean_size": 3.5, "mean_absolute_difference_in_changes_between_members_as_percent_of_their_mean_size": 10.6}, "ωB97M-V against r²SCAN+rVV10": {"on_each_member's_sign": {"agree": 2, "disagree": 0}, "on_each_pair's_order": {"agree": 1, "disagree": 0}, "mean_difference": 0.265, "mean_absolute_difference_as_percent_of_the_mean_size": 10.8, "mean_absolute_difference_in_changes_between_members_as_percent_of_their_mean_size": 0.8}}}]}